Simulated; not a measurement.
{"property": "core-level binding energies and their shifts (XPS)", "surface": "bare Ir(111)", "species": "O3 (ozone), after a reaction on the surface. It is split into O2 (bonded to the surface's Ir) and O (bonded to the surface's Ir). Within the adsorbate 1 O–O bond opened.", "structure_from": "r²SCAN+rVV10 in our DFT code relaxed it, after a search with a learned potential. That search was for the whole adsorbate and met this product on the way, so other products may lie lower, and the barrier to it wasn't calculated. In that functional it lies at -5.08 eV from the clean slab and the free adsorbate.", "series": ["Core levels of the products of the adsorption of oxidants on bare Ir(111), changing the oxidant", "Core levels of the products of the adsorption of O3 on the close-packed faces of bare metals, changing the metal"], "slab": "The slab was cut from the bulk crystal, with 4 atomic layers. The lowest 2 are held at the bulk's places. Here its cell has 64 Ir and 3 O in all, on 1.02 nm², which makes 0.98 of the added species per nm².", "definition": "A binding energy is the energy that takes one electron out of that atom's core shell, with the other electrons relaxed and the nuclei held, as in the main line of an X-ray photoelectron spectrum (XPS). It counts from the Fermi level. For a shift from a gas, the clean face's work function is added. A shift is this line less the other, so that a positive one is a higher binding energy. Its initial-state part is the change in the depth of the shell's Kohn–Sham level without a hole, and its final-state part is the rest, which is negative where the hole is better screened. Satellites, multiplets and vibrations are left out.", "method": "Plane-wave PAW DFT in VASP 6.6.1, in r²SCAN, RPBE and PBEsol, all on that one structure, with a cutoff of 450 eV, real-space projectors, Gaussian smearing of 0.15 eV, a shifted 3×3 mesh, and the Coulomb kernel cut off across the vacuum. The PAW files are Ir and O. Each energy is the difference of two self-consistent total energies, with and without the hole (ΔSCF). The hole is spherical and has no spin, and the rest of the core is frozen. The runs have no spin. The electron goes to the Fermi level. Our own classical correction, for a charge and its mirror image with the calculated dipole, takes out the repulsion of the hole's periodic images. Charges are Bader's, from critic2, and count the hole's own. They're only a rough guide to a shift, since a hole makes its atom's basin swell, and the border between two atoms of one element moves easily. So a species' gain of Bader electrons overstates what the hole draws from the slab, most of all where its atom is bonded to the surface. A bond here is a distance within about 0.4 Å of the sum of two covalent radii.", "scale": "The calculation gives only differences, so each functional is made to match one measured line of each element, which no shift depends on: O 1s at 539.9 eV in H2O gas (as given by Ozaki et al., 2016); Ir 4f7/2 at 60.8 eV from the Fermi level in iridium (as given by the X-Ray Data Booklet).", "known_errors": "Our lab check was on faces of metals, clean and with atoms or small molecules. r²SCAN missed 19 measured shifts of the substrate's own top atoms by 0.07 eV on average, or 20% of their mean size (RPBE by 0.06 eV and PBEsol by 0.06 eV), and by 0.1 at most, and had the right sign in 15 of the 15 of 0.2 eV or more. It missed 34 binding energies by 0.20 eV on average, or 0.05% (RPBE by 0.26 eV and PBEsol by 0.27 eV), and by 0.7 at most. In a change of those from one species or surface to another it missed by 0.29 eV, or 23% of the changes' mean size. That met our own marks. On the molecules by which we chose the PAW files, r²SCAN's shifts differed on average from those of all-electron PySCF, whose whole core relaxes, by 0.03 eV for O (2%; 8 molecules; 0.05 eV in the final-state part alone). No all-electron calculation has tested the frozen core of Ir. In tests on Al, Cu or Ru, a line moved by 0.02 eV on average and 0.07 at most with the holes twice as far apart, at the same coverage (6 holes, in PBEsol); by 0.01 eV on average and 0.02 at most with a finer k-mesh (6 holes, in PBEsol); by 0.04 eV on average and 0.14 at most with a cutoff of 600 eV and exact projectors (6 holes, in r²SCAN). At the top of a tall species the holes' distance moved one by 0.11 eV. No thicker slab of a metal was tested. No shift of a surface species from a free molecule was checked against measurements, and such a one also has the error of the face's vacuum level. The lines are for this coverage, and include the field of the species in the other cells. In three PBEsol tests outside metals, a quarter of the coverage moved a line by 0.14 to 0.37 eV, or 14 to 27% of the species' change to the vacuum level. A line also depends on its structure: bonds 0.02 Å shorter moved one molecule's Hf 4f by 0.22 eV.", "substrate": {"about": "Its own lines are of a hole in a supercell of 64 atoms of the bulk crystal, at the slab's calculated lattice. The scales' crystals have lattices of their own, so even a pure metal's line can differ a little from the one that sets its scale.", "binding_energy_eV": {"Ir 4f7/2": {"r²SCAN": 60.81, "RPBE": 60.81, "PBEsol": 60.81}}, "clean_face's_work_function_eV": {"r²SCAN": 5.56, "RPBE": 5.35, "PBEsol": 5.64}, "work_function_with_the_species_in_r²SCAN_eV": 5.85}, "lines": [{"line": "O 1s", "atom": "O1", "which_is": "O, bonded to 3 Ir of the surface", "atoms_like_it_with_itself": 1, "bond_lengths_ang": {"surface Ir": [2.03, 2.04, 2.04]}, "height_over_the_clean_face's_outermost_heavy_atom_ang": 1.3, "binding_energy_eV": {"r²SCAN": 530.13, "RPBE": 530.29, "PBEsol": 530.52}, "shifts": [{"from": "free O3's O bonded to O", "eV": {"r²SCAN": -6.05, "RPBE": -5.93, "PBEsol": -5.61}, "initial-state_part_in_r²SCAN_eV": -0.74, "final-state_part_in_r²SCAN_eV": -5.31}], "in_r²SCAN": {"bader_charge_without_and_with_the_hole_e": [-0.77, -0.62], "species'_gain_of_bader_electrons_with_the_hole": 0.85, "correction_for_the_hole's_images_already_included_eV": 0.0}}, {"line": "O 1s", "atom": "O2", "which_is": "O in O2, bonded to O, and to 2 Ir of the surface", "atoms_like_it_with_itself": 1, "bond_lengths_ang": {"O": [1.44], "surface Ir": [2.12, 2.13]}, "height_over_the_clean_face's_outermost_heavy_atom_ang": 1.7, "binding_energy_eV": {"r²SCAN": 531.25, "RPBE": 531.37, "PBEsol": 531.59}, "shifts": [{"from": "free O3's O bonded to O", "eV": {"r²SCAN": -4.94, "RPBE": -4.86, "PBEsol": -4.54}, "initial-state_part_in_r²SCAN_eV": 0.28, "final-state_part_in_r²SCAN_eV": -5.22}], "in_r²SCAN": {"bader_charge_without_and_with_the_hole_e": [-0.42, -0.35], "species'_gain_of_bader_electrons_with_the_hole": 0.86, "correction_for_the_hole's_images_already_included_eV": 0.0}}, {"line": "O 1s", "atom": "O3", "which_is": "O in O2, bonded to O, and to Ir of the surface", "atoms_like_it_with_itself": 1, "bond_lengths_ang": {"O": [1.44], "surface Ir": [1.98]}, "height_over_the_clean_face's_outermost_heavy_atom_ang": 1.9, "binding_energy_eV": {"r²SCAN": 530.42, "RPBE": 530.51, "PBEsol": 530.69}, "shifts": [{"from": "free O3's O bonded to O", "eV": {"r²SCAN": -5.76, "RPBE": -5.72, "PBEsol": -5.44}, "initial-state_part_in_r²SCAN_eV": -0.82, "final-state_part_in_r²SCAN_eV": -4.94}], "in_r²SCAN": {"bader_charge_without_and_with_the_hole_e": [-0.37, -0.3], "species'_gain_of_bader_electrons_with_the_hole": 0.85, "correction_for_the_hole's_images_already_included_eV": 0.0}}, {"line": "Ir 4f7/2", "atom": "Ir4", "which_is": "surface Ir bonded to 9 Ir, and to O of the species", "atoms_like_it_with_itself": 6, "bond_lengths_ang": {"Ir": "2.66 to 2.78", "species O": [2.03]}, "height_over_the_clean_face's_outermost_heavy_atom_ang": 0.1, "binding_energy_eV": {"r²SCAN": 60.58, "RPBE": 60.58, "PBEsol": 60.61}, "shifts": [{"from": "the substrate's own line", "eV": {"r²SCAN": -0.23, "RPBE": -0.22, "PBEsol": -0.2}, "initial-state_part_in_r²SCAN_eV": -0.23, "final-state_part_in_r²SCAN_eV": 0.0}], "in_r²SCAN": {"bader_charge_without_and_with_the_hole_e": [0.19, 0.03], "range_of_the_like_atoms'_initial-state_shifts_from_this_one_eV": [-0.09, 0.15], "correction_for_the_hole's_images_already_included_eV": 0.0}}], "agreement_of_the_functionals": {"shifts_whose_sign_they_agree_on": 4, "shifts_whose_sign_they_disagree_on": 0, "their_mean_span": "0.30 eV, or 7% of the shifts' mean size"}, "clean_face's_top_atoms'_binding_energies_in_r²SCAN_eV": ["Ir bonded to 9 Ir, 0.0 Å deep: 60.34", "Ir bonded to 12 Ir, 2.2 Å deep: 60.96"], "structure": {"about": "In Å, with z along the outward normal. The atoms with lines are numbered, and the rest of the species and the slab's nearest atoms follow.", "cell_ang": [[10.844, 0.0, 0.0], [-5.422, 9.391, 0.0], [0.0, 0.0, 19.0]], "atoms": ["O1 0.00 0.00 0.00", "O2 4.09 -1.85 0.37", "O3 4.09 -3.28 0.60", "Ir4 -1.38 0.80 -1.25", "Ir 4.07 -3.95 -1.25", "Ir 1.39 0.80 -1.26", "Ir 0.01 -1.60 -1.25", "Ir 2.77 -1.56 -1.27", "Ir 5.43 -1.52 -1.26", "Ir -4.04 0.79 -1.33", "Ir -2.71 3.12 -1.33", "Ir -2.69 1.55 -3.49", "Ir 0.01 3.16 -1.33", "Ir 0.01 1.55 -3.50", "Ir -1.34 -0.79 -3.50", "Ir -2.75 -1.59 -1.32", "Ir 4.07 0.83 -1.33", "Ir -4.02 -3.94 -1.32", "Ir 1.33 -3.93 -1.33"]}, "run_times": ["the ground state of a slab in VASP, in PBEsol and then RPBE and then r²SCAN (67 atoms): 1,623 s on 16 vCPUs (AMD EPYC).", "a core hole of a slab in VASP, in PBEsol and then RPBE and then r²SCAN, 4 runs (67 atoms): 1,316 to 2,270 s each on 16 vCPUs (AMD EPYC, Intel Xeon)."]}